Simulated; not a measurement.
{"formula": "GaBi", "space_group": "P4/nmm", "property": "band gap", "method": {"name": "HSE06, without phonons or spin–orbit coupling, but for the values that name the coupling", "program": "dft", "known_error": "In our tests HSE06 closed several narrow gaps, of up to 0.3 eV, and an optical one of 0.75 eV. A zero can also be false where the real crystal has a lower symmetry."}, "caution": "The crystal's structure or ground state is in some doubt; see the notes after the results.", "structure": {"origin_choice": 2, "cell": {"a": 3.911, "c": 6.815}, "sites": [["Ga", "2c", 0.25, 0.25, 0.1306], ["Bi", "2c", 0.25, 0.25, 0.7106]], "relaxed_in": "r²SCAN+rVV10", "starting_structure": "a calculated one from the Alexandria database"}, "values": {"band_gap_eV": 0.0, "band_gap_with_spin_orbit_eV": 0.0}, "ground_state": {"method": "r²SCAN+rVV10", "program": "dft", "energy_above_hull_meV_per_atom": 133, "band_gap_eV": 0.0, "band_gap_with_spin_orbit_eV": 0.0, "magnetic_order": "none"}, "notes_on_the_results": {"notes": ["When HSE06 is made self-consistent with spin–orbit coupling, there is still no gap.", "The remaining notes are on the crystal's structure and ground state.", "The crystal's relaxation began in space group Pmmn with 4 atoms in the primitive cell, and ended within 0.03 Å of the higher symmetry of space group P4/nmm.", "Another structure of this formula, one from the Materials Project in space group F-43m, lies 129 meV per atom below the crystal."]}, "run_times": {"this_property": ["HSE06 single point with band energies (4 atoms, 144 k-points, bands at 6 k-points): 14 s on 16 vCPUs (Intel Xeon).", "r²SCAN+SOC single point with band energies (4 atoms, 294 k-points, with a search for the band edges over many further k-points): 18 s on 16 vCPUs (Intel Xeon).", "HSE06+SOC single point with band energies (4 atoms, 144 k-points, bands at 4 k-points): 1.8 min on 16 vCPUs (Intel Xeon).", "r²SCAN single point, 2 runs (4 atoms): 5 s (96 k-points) and 20 s (2,016 k-points) on 4 vCPUs (Intel Xeon).", "r²SCAN single point with band energies (4 atoms, 392 k-points, bands at 205 k-points): 18 s on 4 vCPUs (Intel Xeon).", "Together these used 40 vCPU-minutes."]}}